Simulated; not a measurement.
{"formula": "Sc3CoC4", "space_group": "Immm", "property": "shifts of the vibrations at Γ with pressure", "method": {"name": "harmonic modes at Γ, from force constants by displacements in r²SCAN, in cells with 2% less and more volume, with the shape and atoms relaxed, in the same magnetic order", "program": "The DFT code, with our own scripts for the modes and their slopes", "known_error": "In our only test on a metal, Sb, the slope was nearly twice the measured one, while in 14 insulators without moments, half of 62 measured slopes, all under 10 cm⁻¹ per GPa, were met within 0.4."}, "notes": ["A Grüneisen parameter is −d ln ν/d ln V, and a slope is that times the frequency over the bulk modulus, both at zero pressure and 0 K.", "In our tests on 20 non-magnetic metals in r²SCAN, 1.5 times the k-points along each axis changed the highest line's Grüneisen parameter by 3% or less in 18, and by 10 and 14% in the other two.", "The magnetic order lowers the symmetry, and so splits some lines. Their means are given.", "In our tests, two codes' Grüneisen parameters differed by up to 0.15 for lines above 170 cm⁻¹, and mostly by up to 0.4 for those from 90 to 150, and none under 90 was compared.", "The k-points can move a metal's low modes far: in our tests a denser mesh raised one by half in one metal, and made a large imaginary one real in another."], "caution": "Some of these results are doubtful; see the notes after them.", "values": {"highest_mode_slope_cm-1_per_GPa": 5.1, "highest_mode_gruneisen_parameter": 0.88, "least_gruneisen_parameter_of_modes_from_50_cm-1": 0.56, "modes": [{"frequency_cm-1": 223, "symmetry": "B2u", "allowed_in": "infrared", "gruneisen_parameter": 1.91, "slope_cm-1_per_GPa": 2.3, "kinetic_energy_and_motion": "Sc 62%, Co 37%"}, {"frequency_cm-1": 230, "symmetry": "B3u", "allowed_in": "infrared", "gruneisen_parameter": 1.93, "slope_cm-1_per_GPa": 2.4, "kinetic_energy_and_motion": "Sc 83%, Co 16%"}, {"frequency_cm-1": 238, "symmetry": "B1u", "allowed_in": "infrared", "gruneisen_parameter": 1.56, "slope_cm-1_per_GPa": 2.0, "kinetic_energy_and_motion": "Sc 65%, Co 35%"}, {"frequency_cm-1": 246, "symmetry": "B2g", "allowed_in": "Raman", "gruneisen_parameter": 1.38, "slope_cm-1_per_GPa": 1.9, "kinetic_energy_and_motion": "Sc 95%"}, {"frequency_cm-1": 274, "symmetry": "B3u", "allowed_in": "infrared", "gruneisen_parameter": 1.28, "slope_cm-1_per_GPa": 1.9, "kinetic_energy_and_motion": "Co 57%, Sc 40%"}, {"frequency_cm-1": 299, "symmetry": "B2u", "allowed_in": "infrared", "gruneisen_parameter": 0.94, "slope_cm-1_per_GPa": 1.5, "kinetic_energy_and_motion": "Sc 65%, Co 22%"}, {"frequency_cm-1": 304, "symmetry": "B3g", "allowed_in": "Raman", "gruneisen_parameter": 1.3, "slope_cm-1_per_GPa": 2.2, "kinetic_energy_and_motion": "Sc 82%, C 18%"}, {"frequency_cm-1": 307, "symmetry": "Ag", "allowed_in": "Raman", "gruneisen_parameter": 1.52, "slope_cm-1_per_GPa": 2.6, "kinetic_energy_and_motion": "Sc 99%"}, {"frequency_cm-1": 313, "symmetry": "B1u", "allowed_in": "infrared", "gruneisen_parameter": 1.75, "slope_cm-1_per_GPa": 3.0, "kinetic_energy_and_motion": "Sc 65%, Co 34%"}, {"frequency_cm-1": 400, "symmetry": "B3g", "allowed_in": "Raman", "gruneisen_parameter": 1.58, "slope_cm-1_per_GPa": 3.5, "kinetic_energy_and_motion": "C 84%, Sc 16%; shifts C₂ groups"}, {"frequency_cm-1": 414, "symmetry": "B2g", "allowed_in": "Raman", "gruneisen_parameter": 1.98, "slope_cm-1_per_GPa": 4.5, "kinetic_energy_and_motion": "C 95%; shifts C₂ groups"}, {"frequency_cm-1": 421, "symmetry": "Au", "allowed_in": "neither Raman nor infrared", "gruneisen_parameter": 1.25, "slope_cm-1_per_GPa": 2.9, "kinetic_energy_and_motion": "C 100%; turns C₂ groups"}, {"frequency_cm-1": 441, "symmetry": "B2u", "allowed_in": "infrared", "gruneisen_parameter": 1.94, "slope_cm-1_per_GPa": 4.7, "kinetic_energy_and_motion": "C 69%, Sc 16%, Co 15%; shifts C₂ groups"}, {"frequency_cm-1": 455, "symmetry": "B3u", "allowed_in": "infrared", "gruneisen_parameter": 2.07, "slope_cm-1_per_GPa": 5.2, "kinetic_energy_and_motion": "C 76%, Sc 22%; shifts C₂ groups"}, {"frequency_cm-1": 511, "symmetry": "B1u", "allowed_in": "infrared", "gruneisen_parameter": 1.96, "slope_cm-1_per_GPa": 5.5, "kinetic_energy_and_motion": "C 80%; shifts C₂ groups"}, {"frequency_cm-1": 537, "symmetry": "B1g", "allowed_in": "Raman", "gruneisen_parameter": 1.0, "slope_cm-1_per_GPa": 2.9, "kinetic_energy_and_motion": "C 100%; turns C₂ groups"}, {"frequency_cm-1": 539, "symmetry": "Ag", "allowed_in": "Raman", "gruneisen_parameter": 1.93, "slope_cm-1_per_GPa": 5.7, "kinetic_energy_and_motion": "C 99%; shifts C₂ groups"}, {"frequency_cm-1": 628, "symmetry": "B3g", "allowed_in": "Raman", "gruneisen_parameter": 1.04, "slope_cm-1_per_GPa": 3.6, "kinetic_energy_and_motion": "C 99%; turns C₂ groups"}, {"frequency_cm-1": 682, "symmetry": "B2u", "allowed_in": "infrared", "gruneisen_parameter": 1.0, "slope_cm-1_per_GPa": 3.7, "kinetic_energy_and_motion": "C 97%; turns C₂ groups"}, {"frequency_cm-1": 1034, "symmetry": "B1u", "allowed_in": "infrared", "gruneisen_parameter": 0.56, "slope_cm-1_per_GPa": 3.2, "kinetic_energy_and_motion": "C 99%; stretches C–C"}, {"frequency_cm-1": 1064, "symmetry": "Ag", "allowed_in": "Raman", "gruneisen_parameter": 0.88, "slope_cm-1_per_GPa": 5.1, "kinetic_energy_and_motion": "C 99%; stretches C–C"}], "bulk_modulus_GPa": 182, "percent_change_of_axes_for_1_percent_of_volume": {"a": 0.35, "b": 0.31, "c": 0.34}}, "structure": {"cell": {"a": 3.429, "b": 4.324, "c": 11.922}, "sites": [["Sc", "2a", 0, 0, 0], ["Sc", "4j", 0.5, 0, 0.3118], ["Co", "2c", 0.5, 0.5, 0], ["C", "8l", 0, 0.3324, 0.3764]], "relaxed_in": "r²SCAN", "starting_structure": "a measured one from the Crystallography Open Database"}, "ground_state": {"method": "r²SCAN", "program": "dft", "energy_above_hull_meV_per_atom": 0, "magnetic_order": "antiferromagnetic"}, "notes_on_the_results": {"notes": ["If it's really a metal, free electrons largely hide the infrared lines.", "A separate calculation of its harmonic spectrum, by frozen waves, found no imaginary mode at its own wavevectors.", "The remaining notes are on the crystal's structure and ground state.", "DFT often gives a metal weak moments that the real one lacks, so this one's may not be real."]}, "run_times": {"this_property": ["r²SCAN relaxation in a fixed cell, 8 runs (16 atoms, 525 k-points, spin-polarised): from 30 s (1 step) to 3.5 min (4 steps) on 16 vCPUs, summing to 11 min.", "r²SCAN finite-difference Γ-point phonons with their ground state, 3 runs (16 atoms, 525 k-points, spin-polarised): 23 to 55 min each on 16 vCPUs, summing to 2.2 h.", "Together these used 38 vCPU-hours."]}}